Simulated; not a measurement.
{"formula": "CePdTl", "space_group": "P-62m", "property": "a calculation that gave no result", "of": {"calculation": "the vibrations' shifts with pressure"}, "method": {"name": "the vibrations' shifts with pressure, for the crystal as relaxed in r²SCAN", "program": "dft"}, "notes": ["The remaining notes are on the crystal's structure and ground state.", "r²SCAN leaves the 4f electron of trivalent Ce at the Fermi level, which can make an insulator a metal. A partly filled 4f shell has several states in r²SCAN, and a calculation can end in one that is up to 0.1 eV per atom above the lowest.", "r²SCAN can give a metal moments that are too large, or that the real one lacks, and can choose the wrong order."], "caution": "The crystal's structure or ground state is in some doubt; see the notes after the results.", "structure": {"cell": {"a": 7.914, "c": 3.966}, "sites": [["Ce", "3f", 0.4079, 0, 0], ["Pd", "1a", 0, 0, 0], ["Pd", "2d", "1/3", "2/3", 0.5], ["Tl", "3g", 0.7401, 0, 0.5]], "relaxed_in": "r²SCAN", "starting_structure": "a measured one from the Crystallography Open Database"}, "ground_state": {"method": "r²SCAN", "program": "dft", "energy_above_hull_meV_per_atom": 0, "magnetic_order": "antiferromagnetic", "kind_of_order_is_decided_in_this_method": false}, "notes_on_the_results": {"notes": ["No shifts with pressure are given, since the energy jumps in a strained cell, as it does where the electrons end in another state.", "The remaining notes are on the crystal's structure and ground state.", "Learned potentials relaxed some other structures of this formula and put them higher, and DFT didn't calculate them, so one may still be lower.", "The magnetic order is undecided, since the lowest states are too close to rank with confidence.", "Spin–orbit coupling takes the ground state's density of states at the Fermi level from 0.86 to 1.25 per eV per atom. So large a change may come from a sharp peak, and is then unreliable."]}, "run_times": {"this_calculation": ["r²SCAN relaxation in a fixed cell, 4 runs (18 atoms, 7×7×7 k-mesh, spin-polarised): from 4.5 min to 19 min (both of those: 4 steps) on 16 vCPUs (AMD EPYC), summing to 35 min.", "r²SCAN relaxation in a fixed cell (18 atoms, 7×7×7 k-mesh, spin-polarised, 4 steps): 7.5 min on 32 vCPUs (AMD EPYC).", "r²SCAN relaxation in a fixed cell, with its SCF unconverged (18 atoms, 7×7×7 k-mesh, spin-polarised): 4.6 min on 16 vCPUs (AMD EPYC).", "Together these used 15 vCPU-hours."]}}